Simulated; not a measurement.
{"formula": "NbMo4Ir5", "space_group": "P4/mmm", "property": "orbital make-up of the electronic states", "method": {"name": "r²SCAN, with Löwdin's projections of the states", "program": "our DFT code", "known_error": "In our tests on 61 crystals, our DFT code and VASP agreed within 0.05 eV on a centre and 1 point on a share nine times in ten, but another choice of orbitals often changes a share by 10 to 60% of itself, and typically moves a centre by 0.1 eV, or by 0.3 for an early metal's d and 0.7 for a metal's p."}, "notes": ["Our DFT code projects the states on free atoms' orbitals, made orthogonal by Löwdin's method, and our own script averages over energy, so counts and shares are approximate.", "A shell's centre is the mean energy of the middle 80% of its filled states, over all its element's atoms, and its marks are the means around their 10% and 90% points. Its count includes its share of the bonds, so a formally empty shell has one too.", "Energies are from the Fermi level, and states are counted down to −12 eV, or −17 for Nb 4d and Mo 4d. A shell may have gaps between its marks, so its centre is a mean and needn't be a level. Weight in a distant band can pull a mark far out, and the centre too.", "Densities of states are of both spins, and are converged to about 5%, except beside narrow peaks and in dips. Those at the Fermi level are averaged over about 0.1 eV, so beside a steep edge they take in its tail.", "The rest of the states lies in shells that aren't named, such as most elements' outer s, or in no orbital, as between the atoms. Most metals' empty p shells aren't projected on, so their neighbours' counts and shares take in part of that weight.", "These states are calculated without spin–orbit coupling, which would split Ir 5d."], "structure": {"cell": {"a": 2.769, "c": 19.509}, "sites": [["Nb", "1a", 0, 0, 0], ["Mo", "2g", 0, 0, 0.2011], ["Mo", "2g", 0, 0, 0.4005], ["Ir", "1d", 0.5, 0.5, 0.5], ["Ir", "2h", 0.5, 0.5, 0.1051], ["Ir", "2h", 0.5, 0.5, 0.3021]], "relaxed_in": "r²SCAN", "starting_structure": "a calculated one from the Alexandria database"}, "values": {"filled_shells": {"Nb 4d": {"electrons_per_atom": 4.2, "centre_eV": -2.59, "lower_mark_eV": -5.5, "upper_mark_eV": -0.5}, "Mo 4d": {"electrons_per_atom": 5.2, "centre_eV": -3.01, "lower_mark_eV": -5.9, "upper_mark_eV": -0.6}, "Ir 5d": {"electrons_per_atom": 7.8, "centre_eV": -3.46, "lower_mark_eV": -5.7, "upper_mark_eV": -1.1}}, "states_at_the_fermi_level_per_eV_per_atom": 0.55, "mean_states_per_eV_per_atom_in_ranges_from_the_fermi_level": {"−1.5 to 0 eV": 0.96, "−0.3 to 0 eV": 0.69, "0 to 0.3 eV": 0.46, "0 to 1.5 eV": 0.69}, "shares_at_the_fermi_level_percent": {"Mo 4d": 43, "Ir 5d": 33, "Nb 4d": 12, "the rest": 11}, "states_at_the_fermi_level_per_eV_per_atom_of_its_element": {"Nb 4d": 0.68, "Mo 4d": 0.6, "Ir 5d": 0.36}}, "ground_state": {"method": "r²SCAN", "program": "our DFT code", "energy_above_hull_meV_per_atom": 41, "magnetic_order": "none"}, "notes_on_the_results": {"notes": ["Within 1.5 eV of the Fermi level the density of states, per eV and atom and averaged over about 0.1 eV, is highest (1.19) at the lower end of that range. Within 1.5 eV of the Fermi level it is lowest (0.43) at +0.30 eV."]}, "run_times": {"this_property": ["Our DFT code, r²SCAN single point with density of states (10 atoms, 507 k-points, 2,304-point k-mesh for the density of states): 25 s on 16 vCPUs (AMD EPYC)."]}}